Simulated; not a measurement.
{"title": "Diffusion of N through NbB₂, as an interstitial", "series": ["Light impurities in NbB₂, between the sites", "N in conducting borides, oxides and phosphides, between the sites"], "method": "Plane-wave PAW DFT in VASP 6.6.1, in a neutral periodic cell of the ideal crystal, of fixed size, with no spin–orbit coupling. The supercells have no spin, though PBEsol tested the guest's main structures for a moment. The learned potentials PET-OMat-S 1.0 and PET-MAD-S 1.6 proposed structures and shaped the optimiser's steps, and give none of the values. r²SCAN relaxed them with quicker settings: a coarse 2×2×2 k-mesh, a smearing of 0.2 eV, a cutoff of 400 eV, and softer PAW datasets, some with fewer semicore shells. Those also gave the guest's force constants, by central differences with the host held still. Its final energies are single points at 500 eV, with the recommended or harder datasets, on a 5×5×5 mesh in the coarse mesh's density (Harris's energy), extrapolated from a smearing of 0.1 eV to none. For those each structure was given any symmetry that it had within 0.1 Å, and stretched to those datasets' lattice, which was relaxed at 800 eV. r²SCAN+rVV10, PBEsol and RPBE gave single points at those structures on the coarse mesh, stretched to each one's own lattice (for r²SCAN+rVV10 only to first order, by the pressure), and take r²SCAN's correction for the mesh and its force constants. Each relaxed its own gases and elements.", "search": "Between them the potentials found 12 forms and tried 133 paths. r²SCAN's runs on those that could matter numbered 27 for single points, 4 for relaxations and 6 for searches for saddles. Each new saddle that converged was followed down to its ends. Twenty random cases were searched again, harder and from another seed but with the same potentials. They gave no path that was over 0.02 eV (1%) lower. The guest may push out a host atom that stays near, but the crystal has no other defect. In a real film, grain boundaries are often much faster than the lattice.", "definitions": "A migration barrier is the highest saddle of the lowest path found on which the guest can travel without end in those directions, over its lowest form. Directions are on the conventional cell's three axes. The diffusivity is a lone interstitial's, from harmonic transition-state theory for each hop found, summed over the crystal's network of them. It counts only the guest's own vibrations, and leaves out the host's, tunnelling, recrossing, expansion, melting and changes of phase. The theory fails where a barrier is under a few kT, and an error of 0.1 eV is 0.75 decades at 400 °C. The activation energy and D₀ are those of the tangent to ln D against 1/kT. The permeability is the interstitials' steady flux times a film's thickness, with 1 bar of each named gas on one side and no guest on the other. It assumes a dilute solution, surfaces in equilibrium with the gases, and that no compound of the guest forms, so under a reactive gas it's only a coefficient, to be scaled down to the guest's real activity. A relaxation volume is the defect's swelling of the crystal at a fixed shape: the rise in the cell's pressure times its volume, over the bulk modulus for an even scaling of the perfect crystal. A free crystal's can differ much where the crystal is anisotropic or its atoms shift under pressure, and a small one even in sign. The strain energy is roughly what the even swelling would release, and hasn't been taken off.", "known_errors": "The main method was set against measurements of B, C, N or O in compounds: 1 of its activation energies was off by 8% (0.17 eV too high). That had too few cases for a verdict. Any other quantity here is unchecked. In tests, a still finer mesh moved barriers by up to 0.04 eV (3%) in eight cases, harder datasets at 600 eV by up to 0.01 eV (1%) in six, and a self-consistent density by as much in five. The fine mesh's own correction can be 0.2 eV (about 10%), so the path that the coarse one chose may not be quite the lowest. The cell's size wasn't tested. Relaxation volumes come from the coarse mesh, and were up to 12% off for five interstitials, and probably about 20% for copper's vacancy, though one doubtful test gave 50%. A hop that seemed to lie well under the highest had only one single point, which can miss its top.", "doubts": ["Some of these results are doubtful; see the notes after them."], "host": {"name": "NbB₂", "structure": "AlB₂ type", "space_group": "P6/mmm (191)", "r²SCAN lattice constants, Å": [3.101, 3.101, 3.322], "r²SCAN bulk modulus, under a uniform stretch with no relaxation, GPa": 297, "supercell": "192 sites, about 12 Å or more from their images", "formation energy, eV per atom": {"r²SCAN": -0.76, "r²SCAN+rVV10": -0.77, "PBEsol": -0.79, "RPBE": -0.72}, "r²SCAN mean Bader charges, e": {"Nb": 1.39, "B": -0.7}}, "traps": "In r²SCAN, the B vacancy binds this guest by 0.98 eV. In r²SCAN, the Nb vacancy binds this guest by 0.61 eV. With vacancies in equilibrium, r²SCAN has at most about 10^-7 of the guests as interstitials at 400 °C. So a measured diffusivity would be that much lower, unless the guest moves faster with vacancies, which wasn't calculated. Such traps lower the effective diffusivity, but not the steady permeation by interstitials.", "values": {"migration barrier within the (0 0 1) plane, eV": {"static": {"r²SCAN": 0.88, "r²SCAN+rVV10": 0.84, "PBEsol": 0.67, "RPBE": 0.77}, "with zero-point energies": {"r²SCAN": 0.83, "r²SCAN+rVV10": 0.79, "PBEsol": 0.62, "RPBE": 0.72}}, "migration barrier in all three dimensions, eV": {"static": {"r²SCAN": 1.05, "r²SCAN+rVV10": 1.0, "PBEsol": 0.67, "RPBE": 0.9}, "with zero-point energies": {"r²SCAN": 0.99, "r²SCAN+rVV10": 0.94, "PBEsol": 0.62, "RPBE": 0.84}}, "agreement": "r²SCAN, r²SCAN+rVV10, PBEsol and RPBE put the lowest static barrier from 0.67 to 0.88 eV, a spread of 24% of r²SCAN's value.", "diffusivity in the fastest direction": {"direction, in r²SCAN at 400 °C": "within the (0 0 1) plane", "log₁₀ D, with D in m²/s": {"100 °C": {"r²SCAN": -18.5, "r²SCAN+rVV10": -17.9, "PBEsol": -15.1, "RPBE": -17.0}, "400 °C": {"r²SCAN": -13.3, "r²SCAN+rVV10": -13.0, "PBEsol": -11.3, "RPBE": -12.5}, "800 °C": {"r²SCAN": -10.9, "r²SCAN+rVV10": -10.7, "PBEsol": -9.5, "RPBE": -10.4}}, "activation energy at 400 °C, eV": {"r²SCAN": 0.86, "r²SCAN+rVV10": 0.82, "PBEsol": 0.63, "RPBE": 0.76}, "log₁₀ D₀ at 400 °C, with D₀ in m²/s": {"r²SCAN": -6.8, "r²SCAN+rVV10": -6.8, "PBEsol": -6.5, "RPBE": -6.8}}, "diffusivity in the slowest direction": {"direction, in r²SCAN at 400 °C": "along [0 0 1]", "log₁₀ D, with D in m²/s": {"100 °C": {"r²SCAN": -20.3, "r²SCAN+rVV10": -19.6, "PBEsol": -15.6, "RPBE": -18.2}, "400 °C": {"r²SCAN": -14.1, "r²SCAN+rVV10": -13.8, "PBEsol": -11.7, "RPBE": -13.0}, "800 °C": {"r²SCAN": -11.3, "r²SCAN+rVV10": -11.0, "PBEsol": -9.9, "RPBE": -10.6}}, "activation energy at 400 °C, eV": {"r²SCAN": 1.02, "r²SCAN+rVV10": 0.98, "PBEsol": 0.65, "RPBE": 0.87}, "log₁₀ D₀ at 400 °C, with D₀ in m²/s": {"r²SCAN": -6.4, "r²SCAN+rVV10": -6.4, "PBEsol": -6.8, "RPBE": -6.5}}, "log₁₀ of the permeability in the fastest direction, in atoms m⁻¹ s⁻¹": {"under N₂": {"100 °C": {"r²SCAN": -45.6, "r²SCAN+rVV10": -44.1, "PBEsol": -43.0, "RPBE": -48.9}, "400 °C": {"r²SCAN": -17.4, "r²SCAN+rVV10": -16.6, "PBEsol": -15.8, "RPBE": -19.3}, "800 °C": {"r²SCAN": -4.3, "r²SCAN+rVV10": -3.8, "PBEsol": -3.2, "RPBE": -5.4}}, "under NH₃ and H₂": {"100 °C": {"r²SCAN": -48.8, "r²SCAN+rVV10": -47.4, "PBEsol": -49.5, "RPBE": -50.0}, "400 °C": {"r²SCAN": -16.6, "r²SCAN+rVV10": -15.9, "PBEsol": -16.9, "RPBE": -17.3}, "800 °C": {"r²SCAN": -1.5, "r²SCAN+rVV10": -1.1, "PBEsol": -1.6, "RPBE": -1.9}}}}, "the lowest form, in r²SCAN": {"form": "The guest lies 1.04 Å from the nearest site, which is one of B.", "guest's nearest atoms' distances, Å": {"B": [1.4, 1.4]}, "guest's Bader charge, e": -2.13, "guest's Bader volume, Å³": 9.3, "quanta of the guest's vibrations, meV": [69, 84, 137], "relaxation volume, Å³": 12.8, "strain energy of the fixed cell, eV": 0.09, "atoms around the guest (x y z from it, Å)": "B 1.09 -0.63 -0.61; B -1.09 0.63 -0.61; Nb -0.81 -1.40 1.30; Nb 0.81 1.40 1.30; B -2.45 -0.42 -0.55; B 2.45 0.42 -0.55; B -0.86 2.33 -0.55; B 0.86 -2.33 -0.55; Nb -0.80 -1.39 -2.33; Nb 0.80 1.39 -2.33; B 0.79 -0.46 2.83; B -0.79 0.46 2.83; Nb -2.40 1.39 1.19; Nb 2.40 -1.39 1.19; B -0.75 -3.10 -0.53; B -2.31 -2.20 -0.53; B 2.31 2.20 -0.53; B 0.75 3.10 -0.53"}, "the highest saddle for travel within the (0 0 1) plane, in r²SCAN": {"on a hop in which": "the guest moves 1.12 Å", "form": "The guest lies 1.11 Å from the nearest site, which is one of B.", "guest's nearest atoms' distances, Å": {"B": [1.43]}, "guest's Bader charge, e": -1.81, "guest's Bader volume, Å³": 8.6, "quanta of the guest's vibrations across the path, meV": [88, 108], "relaxation volume, Å³": 10.9, "strain energy of the fixed cell, eV": 0.06, "atoms around the guest (x y z from it, Å)": "B 0.27 -0.15 1.39; B -1.38 0.80 1.18; Nb -1.52 -1.11 -0.74; Nb 0.20 1.87 -0.74; Nb 1.76 -1.02 -0.56; B 1.86 0.82 1.26; B 0.22 -2.02 1.26; B 0.18 -0.11 -2.41; B -1.37 0.79 -2.30; B 1.74 0.78 -2.28; B 0.19 -1.90 -2.28; B -2.88 -0.12 1.08; B -1.34 2.56 1.08; Nb -1.35 -1.03 2.82; Nb 0.21 1.68 2.82; B -1.35 -2.81 1.10; B 1.76 2.57 1.10; Nb -2.91 1.68 -0.60"}, "the highest saddle for travel in all three dimensions, in r²SCAN": {"on a hop in which": "the guest moves 0.48 Å", "form": "The guest lies 1.49 Å from the nearest site, which is one of B.", "guest's nearest atoms' distances, Å": {"B": [1.49, 1.8]}, "guest's Bader charge, e": -1.82, "guest's Bader volume, Å³": 8.4, "quanta of the guest's vibrations across the path, meV": [88, 88], "relaxation volume, Å³": 9.9, "strain energy of the fixed cell, eV": 0.05, "atoms around the guest (x y z from it, Å)": "B 0.00 0.00 1.49; B 0.00 0.00 -1.80; Nb -1.75 -1.01 -0.21; Nb 0.00 2.02 -0.21; Nb 1.75 -1.01 -0.21; B 1.64 0.95 1.59; B 0.00 -1.90 1.59; B -1.64 0.95 1.59; B 1.59 0.92 -1.89; B 0.00 -1.84 -1.89; B -1.59 0.92 -1.89; B -1.56 -2.72 1.51; B -3.14 0.01 1.51; B 1.58 2.72 1.51; B 3.14 0.01 1.51; B 1.56 -2.72 1.51; B -1.58 2.72 1.51"}, "path": {"about": "These hops can be repeated without end, with any steps between forms that differ by under 0.35 Å, which are taken to have no barrier and aren't listed. Energies here are r²SCAN's with the quicker settings, which can be 0.1 eV or more off, over form A, which is the lowest. A form with no energy wasn't fully relaxed in DFT, and its shape may be a learned potential's.", "forms": {"A": {"energy, eV": 0.0, "form": "The guest lies 1.04 Å from the nearest site, which is one of B.", "guest's nearest atoms' distances, Å": {"B": [1.4, 1.4]}}, "B": {"energy, eV": 0.87, "form": "The guest lies 1.19 Å from the nearest site, which is one of B.", "guest's nearest atoms' distances, Å": {"B": [1.42]}}}, "hops": [{"from": "A", "to": "B", "in which": "the guest moves 1.12 Å", "top, eV": 0.99}, {"from": "B", "to": "A", "in which": "the guest moves 1.12 Å", "top, eV": 0.99}]}, "notes_on_the_results": {"doubts": ["In r²SCAN, vacancies of all its elements, in the crystal's own proportions, cost only -0.20 eV each. So the real crystal is probably full of them, and the ideal one may describe it poorly."]}, "run_times": ["a perfect crystal, relaxed in r²SCAN in VASP, 4 runs (1 to 12 atoms): 56 to 417 s each on 32 vCPUs (AMD EPYC, Intel Xeon).", "a perfect crystal, relaxed in PBEsol in VASP, 3 runs (1 to 12 atoms): 43 to 209 s each on 32 vCPUs (AMD EPYC, Intel Xeon).", "a perfect crystal, relaxed in RPBE in VASP, 3 runs (1 to 12 atoms): 41 to 324 s each on 32 vCPUs (AMD EPYC).", "a perfect crystal, relaxed in r²SCAN+rVV10 in VASP, 3 runs (1 to 12 atoms): 102 to 400 s each on 32 vCPUs (AMD EPYC, Intel Xeon).", "a reference gas, relaxed in r²SCAN in VASP, with its vibrations, 3 runs (2 to 4 atoms): 197 to 542 s each on 16 vCPUs (AMD EPYC).", "a reference gas, relaxed in PBEsol in VASP, with its vibrations, 3 runs (2 to 4 atoms): 131 to 211 s each on 16 vCPUs (AMD EPYC).", "a reference gas, relaxed in RPBE in VASP, with its vibrations, 3 runs (2 to 4 atoms): 90 to 210 s each on 16 vCPUs (AMD EPYC).", "a reference gas, relaxed in r²SCAN+rVV10 in VASP, with its vibrations, 3 runs (2 to 4 atoms): 550 to 1,448 s each on 16 vCPUs (AMD EPYC).", "single points in r²SCAN and r²SCAN+rVV10 in VASP, with Bader charges by critic2, and r²SCAN's levels on the fine mesh, 5 runs (192 to 193 atoms): 5,725 to 14,879 s each on 32 vCPUs (AMD EPYC, Intel Xeon).", "a PBEsol single point in VASP, on the coarse mesh, 5 runs (192 to 193 atoms): 1,227 to 2,657 s each on 16 vCPUs (AMD EPYC, Intel Xeon).", "a RPBE single point in VASP, on the coarse mesh, 5 runs (192 to 193 atoms): 1,116 to 1,992 s each on 16 vCPUs (AMD EPYC, Intel Xeon).", "a search for forms and paths with the learned potential PET-OMat-S 1.0, which only proposes structures (193 atoms): 10,465 s on 8 vCPUs (AMD EPYC).", "a search for forms and paths with the learned potential PET-MAD-S 1.6, which only proposes structures (193 atoms): 9,003 s on 8 vCPUs (AMD EPYC).", "the choice of the next runs, with any further paths from the learned potential PET-OMat-S 1.0, 12 runs: 2 to 1,058 s each on 4 vCPUs (AMD EPYC, Intel Xeon).", "a r²SCAN single point in VASP, to screen a proposed structure, 27 runs (193 atoms): 1,001 to 3,744 s each on 16 vCPUs (AMD EPYC, Intel Xeon).", "a r²SCAN relaxation in VASP, with the guest's force constants, 4 runs (193 atoms): 3,287 to 9,142 s each on 32 vCPUs (AMD EPYC, Intel Xeon).", "a r²SCAN search for a saddle in VASP, with the guest's force constants and a descent to its ends, 5 runs (193 atoms): 4,319 to 17,469 s each on 32 vCPUs (AMD EPYC, Intel Xeon).", "a r²SCAN search for a saddle in VASP, from an elastic band, with the guest's force constants and a descent to its ends (193 atoms): 9,512 s on 32 vCPUs (Intel Xeon).", "PBEsol single points in VASP, with and without spin, 2 runs (193 atoms): 2,322 to 3,342 s each on 16 vCPUs (AMD EPYC, Intel Xeon)."]}